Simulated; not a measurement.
{"subject": "Diffusion of one Mo adatom on one layer of pseudomorphic Cu on Ta(110)", "series": ["Adatoms on one layer of pseudomorphic Cu on Ta(110), in which the adatom changes", "Mo adatoms on Ta(110), with a pseudomorphic cap beneath them, in which the cap changes"], "substrate": "The cell has Cu₁₆Ta₄₈ and one adatom, in 11.41 × 11.41 Å at 109°, and is 22.5 Å high. It was cut from the bcc crystal (a = 3.294 Å in r²SCAN+rVV10), with close-packed rows along x, and its lowest 32 atoms are held. The added element's arrangement is a chosen model, begun on the sites that continue the metal's own stacking, and wasn't compared with others, such as mixed, clustered or misfitted ones. The clean slab was relaxed in each semilocal method, also from one random shake, which found nothing lower by over 0.02 eV. No other reconstruction was tried, whatever the real face does.", "method": {"r²SCAN+rVV10": "Plane-wave PAW in the DFT code, with a cutoff of 450 eV (the middle of a smooth one), 3 × 3 k-points centred on Γ, Gaussian smearing of 0.15 eV extrapolated to zero, and a dipole correction. Sites and saddles were run without spin, unless a test of each found a lower magnetic state. Each site and saddle is converged to 0.03 eV/Å on DFT's own forces, and each saddle's DFT curvature along its path is negative or nearly zero, unless a doubt says otherwise. Forces had an SCF tolerance of 1e-6 eV an atom, which is looser than the default. Each energy had the default, and the program's search for lower electronic states.", "PBEsol": "Converged in the same way at its own lattice constant (-0.4%), with a cutoff of 420 eV. Its points began at r²SCAN+rVV10's, and it had no search of its own for other sites or paths.", "RPBE": "Converged in the same way at its own lattice constant (+1.4%), with a cutoff of 420 eV. Its points began at r²SCAN+rVV10's, and it had no search of its own for other sites or paths.", "search": "The learned potential PET-MAD-S v1.6.0, corrected to this case's 13 r²SCAN+rVV10 points, proposed the structures. From 6 unlike places it found 0 sites and traced 0 paths between sites. Exchange with the surface's atoms isn't covered. Every energy here is DFT's, but which sites a saddle joins, and the stability of each point in other directions, rest on that corrected potential.", "left_out": "The energies have no zero-point or thermal part, and no spin–orbit coupling. The cell is neutral, and the surface has no defects but those named."}, "known_errors": ["No measurement on a strained, capped, alloyed or partly covered metal was compared. Against 87 measured barriers on flat faces, mostly of metals, r²SCAN+rVV10's median error is 26% (0.08 eV), more often too high than too low, which misses our mark of 20%. Between cases that share an adatom or a substrate and differ by over 0.1 eV, it has the right order in 169 of 186 pairs, with a mean error of 47% of the mean difference. The measurements have errors too, and those of different laboratories sometimes differ severalfold. On the 67 that all three have, the median errors are 25% in r²SCAN+rVV10, 26% in PBEsol and 19% in RPBE.", "Against 26 measured adsorption energies of metal atoms, nearly all on metals, r²SCAN+rVV10's median error is 26% (0.53 eV; always guessing the measured median gives 15%), and it binds too strongly in 21. That misses our mark of 10%.", "A harder search from other starts, begun on another potential, was made for 24 random cases of this sort. It changed none of 31 barriers by over 0.03 eV, and 2 more had a value in only one of the searches. Rearranged structures are only met by chance, and it met one over 0.1 eV below the usual search's lowest in 1 of those cases. In one its lowest site was 1.6 eV (20%) higher.", "In 15 random cases on flat metals, two more layers with a finer k-mesh and more vacuum changed barriers by a mean of 0.01 eV (2% of their mean size) and at most 0.03 eV, and adsorption energies by a mean of 0.04 eV (1% or less of their mean size) and at most 0.14 eV. In 1 case the larger cell gave no barrier. In one more the two cells' lowest sites were unlike structures, 2.8 eV apart.", "In 11 random cases on flat metals, a wider cell changed barriers by a mean of 0.01 eV (3% of their mean size) and at most 0.07 eV, and adsorption energies by a mean of 0.04 eV (1% of their mean size) and at most 0.11 eV. In one more the two cells' lowest sites were unlike structures, 1.1 eV apart."], "meanings": "An adsorption energy is from the clean slab and the free atom, and is negative where the atom binds. A barrier for hopping is the highest saddle on the lowest route that was found from the adatom's lowest site to a copy of it, less that site's energy. A structure counts as rearranged, and not as a site, if an atom of the slab has left its place, or if the adatom lies over 2 Å below where it would touch the slab from above (by covalent radii).", "energies_eV": {"adsorption energy in the rearranged structure": {"r²SCAN+rVV10": -5.44, "PBEsol": -6.553, "RPBE": -4.78}}, "not_found": ["r²SCAN+rVV10 has no barrier for hopping in the easiest direction, as the starts that were followed sank or reacted on the learned potential. That is no proof that DFT has no site on the surface."], "agreement_between_methods": ["They agree on the sign of each energy that more than one of them gives."], "sites_and_saddles_in_r²SCAN+rVV10": {"rearranged structure": {"nearest_neighbours_A": "1 Ta at 2.52, 1 Ta at 2.56, 1 Cu at 2.70, 1 Cu at 2.77, 1 Cu at 2.80, 1 Cu at 2.90, 1 Ta at 2.90", "height_over_the_clean_slab's_outermost_atom_A": -0.06, "most_displaced_atom_of_the_slab": "Cu, by 3.32 Å, with its neighbours 1 Cu at 2.58, 1 Ta at 2.61, 1 Cu at 2.62, 1 Ta at 2.63, 1 Cu at 2.67, 1 Cu at 2.73, 1 Ta at 2.95 Å", "adatom's_Bader_charge_e": -0.22, "adatom's_Hirshfeld_moment_muB": 0.0, "change_in_the_work_function_eV": 0.31, "atoms_around_the_adatom_A": "Mo 0.00 0.00 0.00; Ta -0.96 -1.20 -2.00; Ta 0.85 1.47 -1.92; Cu 2.69 0.21 0.09; Cu -2.73 -0.44 0.14; Cu -1.19 -2.53 0.18; Cu -0.74 2.81 0.06; Ta 1.83 -1.20 -1.90; Cu 1.25 -2.68 0.14; Ta -1.98 1.44 -1.84; Cu 1.93 2.83 0.05"}}, "clean_surface": {"work_function_eV": {"r²SCAN+rVV10": 3.74, "PBEsol": 3.87, "RPBE": 3.55}, "top_layer's_d_band_centre_from_the_Fermi_level_eV": {"r²SCAN+rVV10": {"Cu": -2.91}}}, "free_atom": {"moment_muB": {"r²SCAN+rVV10": 6.0, "PBEsol": 6.0, "RPBE": 6.0}}, "run_times": ["r²SCAN+rVV10 relaxation of a bulk metal in the DFT code (1 atoms): 12 s on 8 vCPUs (AMD EPYC).", "r²SCAN+rVV10 relaxation of a clean slab (64 atoms): 1,079 s on 16 vCPUs (AMD EPYC).", "search for sites and paths on the learned potential PET-MAD-S v1.6.0 (65 atoms): 108 s on 8 vCPUs (Intel Xeon).", "r²SCAN+rVV10 single points that steer the search in the DFT code, 3 runs (65 atoms): 106 to 300 s each on 16 vCPUs (AMD EPYC).", "search for sites and paths on the learned potential PET-MAD-S v1.6.0, corrected to the DFT points so far, 3 runs (65 atoms): 54 to 149 s each on 8 vCPUs (AMD EPYC, Intel Xeon).", "r²SCAN+rVV10 points that settle a minimum, and its search for lower states, in the DFT code, 2 runs (65 atoms): 1,161 to 3,634 s each on 16 vCPUs (AMD EPYC, Intel Xeon).", "r²SCAN+rVV10 single point of a clean slab, with the search for lower states, in the DFT code (64 atoms): 876 s on 16 vCPUs (AMD EPYC).", "r²SCAN+rVV10 states of a free atom in the DFT code (1 atoms): 25 s on 8 vCPUs (AMD EPYC).", "PBEsol relaxation of a bulk metal in the DFT code (1 atoms): 8 s on 8 vCPUs (AMD EPYC).", "PBEsol relaxation of a clean slab, 2 runs (64 atoms): 36 to 366 s each on 16 vCPUs (AMD EPYC).", "PBEsol single point of a clean slab, with the search for lower states, in the DFT code (64 atoms): 456 s on 16 vCPUs (AMD EPYC).", "PBEsol states of a free atom in the DFT code (1 atoms): 10 s on 8 vCPUs (AMD EPYC).", "PBEsol points that settle a minimum, and its search for lower states, in the DFT code (65 atoms): 1,493 s on 16 vCPUs (Intel Xeon Platinum 8259CL).", "RPBE relaxation of a bulk metal in the DFT code (1 atoms): 9 s on 8 vCPUs (AMD EPYC).", "RPBE relaxation of a clean slab, 2 runs (64 atoms): 37 to 420 s each on 16 vCPUs (AMD EPYC).", "RPBE single point of a clean slab, with the search for lower states, in the DFT code (64 atoms): 1,485 s on 16 vCPUs (Intel Xeon).", "RPBE states of a free atom in the DFT code (1 atoms): 9 s on 8 vCPUs (AMD EPYC).", "RPBE points that settle a minimum, and its search for lower states, in the DFT code (65 atoms): 1,421 s on 16 vCPUs (Intel Xeon)."]}